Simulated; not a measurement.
{"formula": "Ba2P2S6", "space_group": "P2_1/c", "property": "surface energy and band edges", "of": {"face": "(1 0 0)", "termination": "S, with S at 0.17 Å and Ba at 0.58 Å beneath it as cut"}, "method": {"name": "r²SCAN+rVV10 on a slab, with HSE06 for the band edges that are marked so", "program": "dft", "known_error": "In our tests on ten faces, ionisation energies were on average 0.4 eV off in HSE06 and 0.8 in r²SCAN, and up to 1.1 and 1.7 too low (MgO), and seven faces' affinities 0.3 and 0.4 eV off on average, and up to 0.9 and 1.2; the surface energy is untested."}, "notes": ["The band edges are the crystal's own, and leave out the face's states in the gap.", "The cut breaks 8.8 Ba–S (3.25 to 3.28 Å) bonds per nm², for the two new faces together.", "The slab is bare and stoichiometric. A learned potential (PET-OMat) chose its cut and starting positions, from which r²SCAN+rVV10 relaxed it, with its middle held. A reconstruction may have been missed.", "The remaining notes are on the crystal's structure and ground state.", "The gap in r²SCAN+rVV10 is typically 20 to 30% too narrow, by our tests."], "values": {"surface_energy_J_per_m2": 0.36, "ionisation_energy_eV": 5.84, "electron_affinity_eV": 2.28, "ionisation_energy_hse06_eV": 6.25, "electron_affinity_hse06_eV": 1.95, "gap_at_face_eV": 3.42, "filled_surface_states_above_valence_top_eV": 0.13, "tensile_surface_stress_averaged_over_directions_N_per_m": 0.2, "outer_atoms_move_out_from_slab_middle_A": {"S": -0.06}}, "structure": {"cell": {"a": 6.738, "b": 7.568, "c": 11.951, "beta": 123.17}, "sites": [["Ba", "4e", 0.2103, 0.0932, 0.2497], ["P", "4e", 0.1067, 0.6154, 0.061], ["S", "4e", 0.1369, 0.2054, 0.9622], ["S", "4e", 0.283, 0.7023, 0.9784], ["S", "4e", 0.3136, 0.5265, 0.2508]], "relaxed_in": "r²SCAN+rVV10", "starting_structure": "a measured one from the Crystallography Open Database", "slab": {"atoms": 60, "thickness_A": 16.9, "surface_cell": {"a": 7.57, "b": 11.95, "gamma": 90.0}}}, "ground_state": {"method": "r²SCAN+rVV10", "program": "dft", "energy_above_hull_meV_per_atom": 0, "magnetic_order": "none"}, "run_times": {"this_property": ["The learned potential PET-OMat, first guess at the structure, which DFT may not use (20 atoms): 16 s on 4 vCPUs (AMD EPYC).", "The learned potential PET-OMat, screening and relaxations of candidate slabs, 3 runs (at most 128 atoms): from 55 s (1 face) to 4.5 min (14 faces) on 16 vCPUs (Intel Xeon), summing to 6.4 min.", "r²SCAN+rVV10 relaxation in a fixed cell, 6 runs (6 k-points, cell with vacuum): from 23 s (40 atoms, 5 steps) to 54 s (60 atoms, 6 steps) on 16 vCPUs (AMD EPYC), summing to 3.5 min.", "r²SCAN+rVV10 single point, 9 runs (cell with vacuum): from 10 s (40 atoms, 2 k-points) to 27 s (60 atoms, 6 k-points) on 16 vCPUs, summing to 2.7 min.", "r²SCAN+rVV10 single point, 3 runs (20 atoms): from 19 s to 20 s (both of those: 24 k-points) on 4 vCPUs (AMD EPYC), summing to 58 s.", "r²SCAN+rVV10 single point with band energies, 3 runs (60 atoms, 6 k-points, cell with vacuum): from 43 s (bands at 14 k-points) to 64 s (bands at 17 k-points) on 16 vCPUs (AMD EPYC), summing to 2.8 min.", "r²SCAN+rVV10 single point with band energies, 2 runs (20 atoms, bands at 1 k-point): 12 s (12 k-points) and 12 s (18 k-points) on 4 vCPUs (AMD EPYC).", "HSE06 single point with band energies (20 atoms, 12 k-points, bands at 5 k-points): 29 s on 16 vCPUs (AMD EPYC).", "HSE06 single point, 3 runs (40 atoms, cell with vacuum): from 5.7 min to 15 min (both of those: 4 k-points) on 16 vCPUs (AMD EPYC), summing to 29 min.", "Together these used 12 vCPU-hours.", "These runs were for 3 cuts of its faces together."]}}